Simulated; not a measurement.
{"formula": "YBiO3", "space_group": "Pnma", "property": "electric field gradients and quadrupole couplings", "method": {"name": "r²SCAN", "program": "dft", "known_error": "In our tests on 74 crystals, 83 quadrupole couplings of various elements lay typically 10% from the measured ones, and within 25% four times in five, though small ones can be far off."}, "notes": ["The gradients are for atoms at rest. Vzz is the tensor's principal value of largest size. A coupling is the size of eQVzz/h, for the isotope's tabulated quadrupole moment Q (Stone, IAEA, INDC(NDS)-0833, 2021, and for Bi arXiv:2503.19488). A site's number counts its element's sites in the structure's order. The gradients are calculated with harder PAW data than usual, which can change the gradients at elements other than Bi by about a tenth.", "Spin–orbit coupling is left out, which can move the gradients at and beside Bi. In our tests it moved some heavy elements' by next to nothing, and Bi's in Bi₂Se₃ by over half.", "The remaining notes are on the crystal's structure and ground state.", "With spin–orbit coupling a gap in r²SCAN is usually too narrow, so it needn't be nearer the real one than the gap without."], "structure": {"cell": {"a": 6.233, "b": 8.395, "c": 5.755}, "sites": [["Y", "4a", 0, 0, 0], ["Bi", "4c", 0.0302, 0.25, 0.4875], ["O", "4c", 0.4486, 0.25, 0.6484], ["O", "8d", 0.1798, 0.567, 0.6638]], "relaxed_in": "r²SCAN", "starting_structure": "a calculated one from the Alexandria database"}, "values": {"sites": {"Y": {"Vzz_1e21_V_per_m2": 2.78, "asymmetry": 0.76}, "Bi": {"Vzz_1e21_V_per_m2": 20.0, "asymmetry": 0.53, "Vzz_axis": "along b", "isotope": "209Bi", "quadrupole_coupling_size_MHz": 204, "highest_NQR_line_MHz": 33.3}, "O1": {"Vzz_1e21_V_per_m2": 6.31, "asymmetry": 0.04, "isotope": "17O", "quadrupole_coupling_size_MHz": 3.9, "highest_NQR_line_MHz": 1.17}, "O2": {"Vzz_1e21_V_per_m2": 4.37, "asymmetry": 0.34, "isotope": "17O", "quadrupole_coupling_size_MHz": 2.71, "highest_NQR_line_MHz": 0.794}}}, "ground_state": {"method": "r²SCAN", "program": "dft", "energy_above_hull_meV_per_atom": 53, "magnetic_order": "none"}, "notes_on_the_results": {"notes": ["By Löwdin's projections, Bi's p orbital along the axis of Vzz holds 0.53 electrons, and the two across it 0.58 each on average. These counts move charge from anions to cations, so they compare only between sites with like neighbours, and to about 0.03 electron. In our tests an imbalance of under 0.2 electron followed the gradient poorly.", "The remaining notes are on the crystal's structure and ground state.", "Without spin–orbit coupling, a wide gap in r²SCAN of an oxide of Bi is typically within about 10% of the measured edge of absorption."]}, "run_times": {"this_property": ["r²SCAN single point with electric field gradients (20 atoms, 144 k-points, 800 eV cutoff): 42 s on 4 vCPUs (AMD EPYC).", "r²SCAN single point (20 atoms, 144 k-points): 26 s on 4 vCPUs (AMD EPYC).", "Together these used 4.5 vCPU-minutes."]}}